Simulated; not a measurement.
{"formula": "Sr2FeOsO6", "space_group": "Fm-3m", "property": "electronic permittivity and Born charges", "method": {"name": "HSE06 perturbation theory, with the ions held, on the structure from r²SCAN+U (U = 2.5 eV on Fe), in its magnetic order and averaged over that order's domains", "program": "dft", "known_error": "In our tests of HSE06 on 15 magnetic insulators, beside four in which it gave no value or didn't finish, the electronic permittivity was typically 6% from the measured one, and no crystal's mean error was much over 10%, except in two compounds of Eu, whose values were 20 and 51% too high, but no tested crystal had a moment on a 4d or 5d metal."}, "notes": ["The indices and the reflectance, at normal incidence, hold well below the gap and above the vibrations, and the polarisability is by Clausius and Mossotti's relation.", "Tensors have x along a and y in the plane of a and b, and a Born tensor is that of the atom at its site's listed position, with a row for each direction of the field.", "The values leave out spin–orbit coupling.", "The remaining notes are on the crystal's structure and ground state.", "A real form can lie above another if it is made at high pressure or temperature. DFT can also misrank two forms, as r²SCAN puts rutile above anatase, and hcp Co above bcc.", "The magnetic orders were compared without spin–orbit coupling, which is strong on Os, and can change which is lowest.", "r²SCAN+U can choose the wrong magnetic order, or give one to a crystal that really has none."], "caution": "Some of these results are doubtful; see the notes after them.", "structure": {"cell": {"a": 7.88}, "sites": [["Sr", "8c", 0.25, 0.25, 0.25], ["Fe", "4a", 0, 0, 0], ["Os", "4b", 0.5, 0.5, 0.5], ["O", "24e", 0.2531, 0, 0]], "relaxed_in": "r²SCAN+U (U = 2.5 eV on Fe)", "starting_structure": "a calculated one from the Materials Project"}, "values": {"electronic_permittivity": 5.88, "refractive_index": 2.43, "principal_refractive_indices": [2.425, 2.425, 2.425], "birefringence": 0.0, "reflectance_below_the_gap": 0.173, "electronic_polarisability_Å3_per_formula_unit": 18.1, "electronic_permittivity_tensor": [[5.88, 0, 0], [0, 5.88, 0], [0, 0, 5.88]], "born_charges_e": [{"site": "Sr", "mean": 2.57}, {"site": "Fe", "mean": 5.83}, {"site": "Os", "mean": 6.19}, {"site": "O", "mean": -2.86, "tensor": [[-5.04, 0, 0], [0, -1.77, 0], [0, 0, -1.77]]}]}, "ground_state": {"method": "r²SCAN+U", "program": "dft", "energy_above_hull_meV_per_atom": 8, "magnetic_order": "antiferromagnetic"}, "notes_on_the_results": {"notes": ["Where the gap without exact exchange is narrow or closed, as it is here, HSE06's electronic permittivity can be far off.", "The structure's stability wasn't tested in HSE06. In r²SCAN+U a vibration at Γ is imaginary, at 116i cm⁻¹.", "The remaining notes are on the crystal's structure and ground state.", "The crystal lies 8 meV per atom above another structure of this formula, one from our own calculations in space group I4/m.", "In its magnetic order, a distortion strains the crystal by up to 0.8%, which is averaged out in the structure that is given.", "The crystal has moments on Os, which has no U, and in our tests on such compounds the gap in r²SCAN+U was typically a third of HSE06's."]}, "run_times": {"this_property": ["HSE06 single point (20 atoms, 36 k-points, spin-polarised): 28 s on 16 vCPUs (AMD EPYC).", "HSE06 DFPT permittivity and Born charges with their ground state (20 atoms, 36 k-points, further k-points of its own for the field's response, spin-polarised): 3.8 min on 32 vCPUs (AMD EPYC).", "Together these used 2.1 vCPU-hours."]}}